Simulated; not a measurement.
{"formula": "CsTlCu2I4", "space_group": "I222", "property": "band gap", "method": {"name": "HSE06, without phonons or spin–orbit coupling, but for the values that name the coupling", "program": "dft", "known_error": "In our tests on ten halides of Tl or Pb, HSE06 without spin–orbit coupling missed the measured gap by 0.3 eV on average, either way."}, "notes": ["HSE06's band edges were sought on its k-mesh, at points where the ground state's bands lie at or near their edges, and where its own levels pointed to a narrower gap. So a place that symmetry doesn't fix is usually taken from those bands, and is only rough.", "The change that spin–orbit coupling makes to the gap is from HSE06 made self-consistent with it.", "In our tests on five halides of Tl or Pb, HSE06's gap with the coupling was 0.4 to 1.0 eV narrower than the measured one.", "Coordinates of k are in the reciprocal axes of the conventional cell.", "The remaining notes are on the crystal's structure and ground state.", "r²SCAN binds monovalent Cu in halides too weakly against divalent Cu and the metal, by 0.3 to 0.5 eV for each Cu atom in our tests against measurement. So it makes the real CuCl, CuBr and CuI unstable, and halides with less Cu too stable."], "structure": {"cell": {"a": 8.341, "b": 8.48, "c": 8.818}, "sites": [["Cs", "2a", 0, 0, 0], ["Tl", "2d", 0, 0.5, 0], ["Cu", "4h", 0.5, 0.3508, 0], ["I", "8k", 0.2044, 0.2129, 0.3135]], "relaxed_in": "r²SCAN+rVV10", "starting_structure": "a calculated one from the Alexandria database"}, "values": {"band_gap_eV": 3.78, "gap_type": "indirect", "valence_top_at": "near k = (0, 0, 0.67)", "conduction_bottom_at": "near k = (0, 0.33, 0.33)", "least_direct_gap_eV": 3.85, "least_direct_gap_at": "near k = (0, 0, 0.44)", "band_gap_with_spin_orbit_eV": 3.07, "least_direct_gap_with_spin_orbit_eV": 3.14}, "ground_state": {"method": "r²SCAN+rVV10", "program": "dft", "energy_above_hull_meV_per_atom": 100, "band_gap_eV": 2.75, "band_gap_with_spin_orbit_eV": 2.22, "magnetic_order": "none"}, "run_times": {"this_property": ["HSE06 single point with band energies, 2 runs (8 atoms): 13 s (16 k-points, bands at 4 k-points) and 36 s (3×3×3 k-mesh, bands at 8 k-points) on 16 vCPUs.", "HSE06+SOC single point with band energies (8 atoms, 16 k-points, bands at 4 k-points): 4.2 min on 16 vCPUs (Intel Xeon).", "Together these used 80 vCPU-minutes."]}}